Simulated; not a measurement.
{"formula": "La2SiN3", "space_group": "Cmce", "property": "relaxed structure and formation energy", "method": {"name": "r²SCAN", "program": "dft", "known_error": "On compounds other than oxides and halides in our tests, it missed measured formation enthalpies by 0.06 eV per atom and volumes by 1.6% on average. Its competing phases and elements may have used any of our builds. Put on one zero, their energies agreed within 0.13 meV per atom in nine of ten, but about one magnetic run in fifty ended in another state."}, "notes": ["DFT took every step of the relaxation. No distortion of lower symmetry was looked for, except any that an order of spins or orbitals brings, so the crystal may be unstable against one.", "The hull is built from a list of measured and predicted phases of these elements, in the same method. Most of those were relaxed by a learned potential and then loosely by DFT, which in a few left the potential's cell as it was.", "The states at the Fermi level are averaged over about 0.1 eV.", "A label such as La1 counts that element's sites, in the structure's order.", "The formation energy is relative to double hcp La, diamond Si and N₂ molecules.", "Our list of phases has no other structure of this formula, so none was compared."], "structure": {"cell": {"a": 5.465, "b": 10.934, "c": 12.015}, "sites": [["La", "8f", 0, 0.0592, 0.141], ["La", "8f", 0, 0.1391, 0.572], ["Si", "8f", 0, 0.2437, 0.3328], ["N", "8e", 0.25, 0.2764, 0.25], ["N", "8f", 0, 0.0847, 0.3615], ["N", "8f", 0, 0.1577, 0.9477]], "relaxed_in": "r²SCAN", "before_relaxation": {"source": "a calculated one from the Alexandria database", "space_group": "Cmce", "cell": {"a": 5.479, "b": 10.977, "c": 12.037}, "sites": [["La", "8f", 0, 0.0621, 0.1413], ["La", "8f", 0, 0.1395, 0.5739], ["Si", "8f", 0, 0.2409, 0.3347], ["N", "8e", 0.25, 0.2684, 0.25], ["N", "8f", 0, 0.0813, 0.3655], ["N", "8f", 0, 0.1554, 0.9467]]}}, "values": {"formation_energy_eV_per_atom": -1.507, "energy_above_hull_meV_per_atom": 35, "cohesive_energy_eV_per_atom": 5.99, "band_gap_eV": 0.0, "states_at_fermi_level_per_eV_per_atom": 0.31, "unenhanced_sommerfeld_coefficient_mJ_per_K2_per_mol_of_atoms": 0.73, "density_g_per_cm3": 6.44, "volume_Å3_per_atom": 14.96, "magnetic_order": "none", "dimensions_of_bonding": 3, "is_polar": false, "nearest_neighbours_Å": {"Si–N": 1.73, "La–N": 2.56}, "neighbours": {"La1": "7 N at 2.56 to 3.04 Å, 4 Si (1 at 3.06, 2 at 3.41 and 1 at 3.46 Å) and 8 La at 3.40 to 3.84 Å [2 more N at 3.63 Å]", "La2": "7 N at 2.57 to 2.75 Å, 4 Si (1 at 3.09, 2 at 3.23 and 1 at 3.39 Å) and 6 La at 3.40 to 3.84 Å", "Si": "4 N (2 at 1.73, 1 at 1.75 and 1 at 1.77 Å) and 4 La (1 at 3.06, 1 at 3.09 and 2 at 3.23 Å) [SiN₄ tetrahedron, angles 105 to 117°]", "N1": "2 Si at 1.73 Å (156° apart) and 4 La (2 at 2.70 and 2 at 3.04 Å)", "N2": "1 Si at 1.77 Å and 5 La at 2.57 to 2.75 Å", "N3": "1 Si at 1.75 Å and 5 La at 2.56 to 2.75 Å"}, "shortest_distances_of_other_pairs_Å": {"Si–Si": 3.38}, "lowest_mixture_of_other_formulas": [{"formula": "La5Si3N9", "space_group": "Cmce", "share_of_atoms": 0.802, "formation_energy_eV_per_atom": -1.586, "structure_is_from": "the Materials Project"}, {"formula": "LaN", "space_group": "I4mm", "share_of_atoms": 0.132, "formation_energy_eV_per_atom": -1.531, "structure_is_from": "our own calculations"}, {"formula": "La10Si8N3", "space_group": "P-62m", "share_of_atoms": 0.066, "formation_energy_eV_per_atom": -1.039, "structure_is_by_analogy": true}], "energy_above_that_mixture_meV_per_atom": 35}, "notes_on_the_results": {"notes": ["Through its 7 N, La1 shares faces with 3 La and 1 Si, edges with 5 La and 2 Si, and corners with 7 La and 2 Si. Through its 7 N, La2 shares a face with 1 La, edges with 7 La and 4 Si, and corners with 9 La and 1 Si. Through its 4 N, Si shares a face with 1 La, edges with 6 La, and corners with 3 La and 2 Si (Si–N–Si 156°).", "Started from a learned potential's guess instead, DFT ends with 4 of the 24 atoms over 0.15 Å from the places that are given, by up to 0.20 Å for N. That is 20 meV higher for all 24 atoms together.", "The LaN in the mixture lies 12 meV per atom below a measured form, which is in space group Fm-3m (COD 1537959).", "No lower state came from starting with parallel or opposed spins."]}, "run_times": {"relaxation_and_ground_state": ["The learned potential PET-MAD, first guess at the structure, which DFT may not use (24 atoms): 24 s on 4 vCPUs (Intel Xeon).", "r²SCAN single point, 27 runs: from 15 s (24 atoms, 30 k-points, spin-polarised) to 9.8 min (48 atoms, 72 k-points, spin-polarised, light settings) on 4 vCPUs, summing to 37 min.", "r²SCAN relaxation, 4 runs (24 atoms): from 18 s (48 k-points, 5 steps) to 4.0 min (120 k-points, spin-polarised, 8 steps) on 4 vCPUs, summing to 8.0 min.", "r²SCAN single point with band energies (24 atoms, 144 k-points, bands at 134 k-points): 87 s on 4 vCPUs (Intel Xeon 6975P-C).", "Together these used 3.2 vCPU-hours."]}}